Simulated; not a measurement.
{"series": "added X (18.1 per nm², or 3/2 for each (1×1) cell of the unreconstructed face), on bare Ag(100)", "what_changes": "the halogen X", "about": "These values are gathered from the members' own records, and the series may have further members that aren't given here. A pair of members is compared in the methods that have both. The methods disagree on it if two put it in opposite orders, each by more than any stated margin, and it's otherwise too close to tell if one is within that margin. Signs are counted likewise. A percentage is null where the mean size is within the margin. Agreement between methods doesn't show that they're right.", "quantities": [{"quantity": "the mean energy of 1/2 X₂(g) → X(surface), in eV", "methods_and_checks": ["r²SCAN+rVV10, on the lowest structures that a search on learned potentials and DFT's relaxations found. A mean or a change counts from the starting surface. RPBE and rev-vdW-DF2 are single points on the r²SCAN+rVV10 structures and lattice, and of those only rev-vdW-DF2 has dispersion. The cell keeps the untreated lattice, so a modified layer can be strained. Energies have no zero-point, thermal or spin–orbit terms, and none is a barrier. Against measurements, r²SCAN+rVV10 overbound atoms on metals by a mean 12% of their bonds (28% for halogens), where RPBE erred by 5%, and its shifts of levels were off by 38%. Both missed our marks."], "members": [{"member": "F", "note": "Back bonds broken in the cell: 104. Added atoms that lie beneath a neighbour: 16. Atoms other than H, N, O, S and halogens that lie over 1.2 Å from the starting places that they best match: 32 Ag (up to 2.0 Å). With so many moved, another matching of the atoms could give far fewer broken and new bonds. New bonds among the surface's own atoms: 40 Ag–Ag. The added atoms have parted a group of 32 of its own atoms from the rest, so which atom came from where is unsure.", "r²SCAN+rVV10": -2.66, "RPBE": -2.04, "rev-vdW-DF2": -2.29}, {"member": "Cl", "note": "Back bonds broken in the cell: 80. Added atoms that lie beneath a neighbour: 16. Atoms other than H, N, O, S and halogens that lie over 1.2 Å from the starting places that they best match: 16 Ag (up to 4.5 Å; 16 lifted by over 1.5 Å, and at most 4.4). With so many moved, another matching of the atoms could give far fewer broken and new bonds. The added atoms have parted a group of 8 of its own atoms from the rest, so which atom came from where is unsure.", "r²SCAN+rVV10": -1.51, "RPBE": -0.98, "rev-vdW-DF2": -1.24}, {"member": "Br", "note": "Back bonds broken in the cell: 80. Added atoms that lie beneath a neighbour: 16. Atoms other than H, N, O, S and halogens that lie over 1.2 Å from the starting places that they best match: 16 Ag (up to 5.0 Å; 16 lifted by over 1.5 Å, and at most 4.9). With so many moved, another matching of the atoms could give far fewer broken and new bonds. The added atoms have parted a group of 8 of its own atoms from the rest, so which atom came from where is unsure.", "r²SCAN+rVV10": -1.42, "RPBE": -0.84, "rev-vdW-DF2": -1.16}], "agreement": {"margin": 0.03, "all methods": {"on_each_member's_sign": {"agree": 3, "disagree": 0}, "on_each_pair's_order": {"agree": 3, "disagree": 0}}, "RPBE against r²SCAN+rVV10": {"on_each_member's_sign": {"agree": 3, "disagree": 0}, "on_each_pair's_order": {"agree": 3, "disagree": 0}, "mean_difference": 0.577, "mean_absolute_difference_as_percent_of_the_mean_size": 30.9, "mean_absolute_difference_in_changes_between_members_as_percent_of_their_mean_size": 7.3}, "rev-vdW-DF2 against r²SCAN+rVV10": {"on_each_member's_sign": {"agree": 3, "disagree": 0}, "on_each_pair's_order": {"agree": 3, "disagree": 0}, "mean_difference": 0.3, "mean_absolute_difference_as_percent_of_the_mean_size": 16.1, "mean_absolute_difference_in_changes_between_members_as_percent_of_their_mean_size": 8.9}}}, {"quantity": "the change of the work function, in eV", "methods_and_checks": ["r²SCAN+rVV10, on the lowest structures that a search on learned potentials and DFT's relaxations found. A mean or a change counts from the starting surface. RPBE and rev-vdW-DF2 are single points on the r²SCAN+rVV10 structures and lattice, and of those only rev-vdW-DF2 has dispersion. The cell keeps the untreated lattice, so a modified layer can be strained. Energies have no zero-point, thermal or spin–orbit terms, and none is a barrier. Against measurements, r²SCAN+rVV10 overbound atoms on metals by a mean 12% of their bonds (28% for halogens), where RPBE erred by 5%, and its shifts of levels were off by 38%. Both missed our marks. A rebuilt layer's shift of levels depends on the structure that its search ended in, which all the methods share. In 76 such layers a second search moved it by a mean 22% (0.24 eV) in r²SCAN+rVV10, and by up to 2 eV, with a change of sign. It moved 78 plain overlayers' shifts by a mean 4%, and seven of those by 0.05 to 0.5 eV."], "members": [{"member": "F", "r²SCAN+rVV10": 1.93, "RPBE": 1.89, "rev-vdW-DF2": 1.87}, {"member": "Cl", "r²SCAN+rVV10": 2.25, "RPBE": 2.07, "rev-vdW-DF2": 1.9}, {"member": "Br", "r²SCAN+rVV10": 1.92, "RPBE": 1.76, "rev-vdW-DF2": 1.56}], "agreement": {"margin": 0.03, "all methods": {"on_each_member's_sign": {"agree": 3, "disagree": 0}, "on_each_pair's_order": {"agree": 1, "disagree": 0, "too_close_to_tell": 2}}, "RPBE against r²SCAN+rVV10": {"on_each_member's_sign": {"agree": 3, "disagree": 0}, "on_each_pair's_order": {"agree": 2, "disagree": 0, "too_close_to_tell": 1}, "mean_difference": -0.127, "mean_absolute_difference_as_percent_of_the_mean_size": 6.2, "mean_absolute_difference_in_changes_between_members_as_percent_of_their_mean_size": 42.4}, "rev-vdW-DF2 against r²SCAN+rVV10": {"on_each_member's_sign": {"agree": 3, "disagree": 0}, "on_each_pair's_order": {"agree": 1, "disagree": 0, "too_close_to_tell": 2}, "mean_difference": -0.257, "mean_absolute_difference_as_percent_of_the_mean_size": 12.6, "mean_absolute_difference_in_changes_between_members_as_percent_of_their_mean_size": 90.9}}}, {"quantity": "the energy to take off Ag(g), in eV", "methods_and_checks": ["r²SCAN+rVV10. Each value is one local removal from the lowest structure that a search found, with ligands from within 5 Å. What stays behind was only relaxed, so a value is an upper bound, and can jump by several eV between members with the atom that was within reach and how well its hole heals. All the methods share those structures, so their agreement doesn't make such a jump a trend in etching. None has been checked against a measurement. RPBE and rev-vdW-DF2 are single points on the r²SCAN+rVV10 structures and lattice, and of those only rev-vdW-DF2 has dispersion. The cell keeps the untreated lattice, so a modified layer can be strained. Energies have no zero-point, thermal or spin–orbit terms, and none is a barrier."], "members": [{"member": "F", "note": "Bonds cut: 8 Ag–Ag and 2 Ag–F.", "r²SCAN+rVV10": 3.83, "RPBE": 2.29, "rev-vdW-DF2": 3.29}, {"member": "Cl", "note": "Bonds cut: 2 Ag–Ag and 5 Ag–Cl.", "r²SCAN+rVV10": 4.2, "RPBE": 2.55, "rev-vdW-DF2": 3.49}, {"member": "Br", "note": "Bonds cut: 2 Ag–Ag and 5 Ag–Br.", "r²SCAN+rVV10": 3.97, "RPBE": 2.47, "rev-vdW-DF2": 3.31}], "agreement": {"margin": 0.03, "all methods": {"on_each_member's_sign": {"agree": 3, "disagree": 0}, "on_each_pair's_order": {"agree": 2, "disagree": 0, "too_close_to_tell": 1}}, "RPBE against r²SCAN+rVV10": {"on_each_member's_sign": {"agree": 3, "disagree": 0}, "on_each_pair's_order": {"agree": 3, "disagree": 0}, "mean_difference": -1.56, "mean_absolute_difference_as_percent_of_the_mean_size": 39.1, "mean_absolute_difference_in_changes_between_members_as_percent_of_their_mean_size": 40.5}, "rev-vdW-DF2 against r²SCAN+rVV10": {"on_each_member's_sign": {"agree": 3, "disagree": 0}, "on_each_pair's_order": {"agree": 2, "disagree": 0, "too_close_to_tell": 1}, "mean_difference": -0.637, "mean_absolute_difference_as_percent_of_the_mean_size": 15.9, "mean_absolute_difference_in_changes_between_members_as_percent_of_their_mean_size": 45.9}}}, {"quantity": "the energy to take off AgX(g), in eV", "methods_and_checks": ["r²SCAN+rVV10. Each value is one local removal from the lowest structure that a search found, with ligands from within 5 Å. What stays behind was only relaxed, so a value is an upper bound, and can jump by several eV between members with the atom that was within reach and how well its hole heals. All the methods share those structures, so their agreement doesn't make such a jump a trend in etching. None has been checked against a measurement. RPBE and rev-vdW-DF2 are single points on the r²SCAN+rVV10 structures and lattice, and of those only rev-vdW-DF2 has dispersion. The cell keeps the untreated lattice, so a modified layer can be strained. Energies have no zero-point, thermal or spin–orbit terms, and none is a barrier."], "members": [{"member": "Cl", "note": "Bonds cut: 2 Ag–Ag and 6 Ag–Cl. It had 1 of its 1 ligand already.", "r²SCAN+rVV10": 3.16, "RPBE": 1.15, "rev-vdW-DF2": 2.52}, {"member": "Br", "note": "Bonds cut: 2 Ag–Ag and 7 Ag–Br. It had 1 of its 1 ligand already. Its own record lists a doubt.", "r²SCAN+rVV10": 3.21, "RPBE": 0.92, "rev-vdW-DF2": 2.58}], "agreement": {"margin": 0.03, "all methods": {"on_each_member's_sign": {"agree": 2, "disagree": 0}, "on_each_pair's_order": {"agree": 0, "disagree": 1}}, "RPBE against r²SCAN+rVV10": {"on_each_member's_sign": {"agree": 2, "disagree": 0}, "on_each_pair's_order": {"agree": 0, "disagree": 1}, "mean_difference": -2.15, "mean_absolute_difference_as_percent_of_the_mean_size": 67.5, "mean_absolute_difference_in_changes_between_members_as_percent_of_their_mean_size": 560.0}, "rev-vdW-DF2 against r²SCAN+rVV10": {"on_each_member's_sign": {"agree": 2, "disagree": 0}, "on_each_pair's_order": {"agree": 1, "disagree": 0}, "mean_difference": -0.635, "mean_absolute_difference_as_percent_of_the_mean_size": 19.9, "mean_absolute_difference_in_changes_between_members_as_percent_of_their_mean_size": 20.0}}}]}